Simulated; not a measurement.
{"material": "amorphous Ge₄₃Sb₂₃Se₁₈Te₁₆", "family": "selector and phase-change alloys", "design": {"base": "Ge", "second": "Se", "second_percent": 18, "third": "Sb", "third_percent": 23, "fourth": "Te", "fourth_percent": 16}, "nominal_atomic_percent": {"Ge": 43.0, "Sb": 23.0, "Se": 18.0, "Te": 16.0}, "method": "One cell of this glass, which learned potentials quenched from the melt and DFT then relaxed. One cell's values scatter about the glass's. The melts were cooled under a load, which was chosen to bring six trial glasses near their measured densities. So fast a quench leaves more disorder than a real glass has, and the composition may really crystallise or unmix. VASP then calculated the cells in r²SCAN+rVV10 at one k-point, without spin. A cell counts as relaxed if no force is over 0.15 eV/Å. A learned potential proposes how the ions follow a strain or a field, and directions in which it slides are pinned. That can leave one cell's modulus a fifth too high. The moduli are Voigt's averages, an upper bound. Neighbours are counted within 0.4 Å of the sum of their covalent radii but not across four-membered rings, and their means are over the atoms. The mean bond length averages each kind of bond's median. The formation energy is from the elements' crystals and molecules, whose runs had their own cutoff and k-meshes, with no correction. The electrons' responses are plain r²SCAN's. The spectrum is of independent electrons on a finer mesh, with the empty bands raised by HSE06's shift. Tauc's line is fitted where α is 100,000 to 400,000 per cm. The index is at 1550 nm, from that spectrum alone. The index leaves out the defects' absorption, below the Tauc gap or under 0.25 eV in r²SCAN. A nearly gapless cell's index can be a fifth from the others'.", "check_against_measurements": {"summary": "Against measurements on chalcogenide films and glasses, this method's mean error, and its root-mean-square error in a change, were: density 3% low and 4% (32 cases, and 1 with no value); Young's modulus 14% low and 20% (32 cases); index 7% high and 11% (18 cases); dielectric constant κ 4% high and 24% (8 cases, and 2 with no value); Tauc gap 22% low and 29% (27 cases). Over amorphous materials of all sorts, they were 1% high and 2% for 50 bond lengths, and 1% high and 13% for 53 coordination numbers. Between like materials the Tauc gap did no better than predicting no change. There were too few cases to judge dielectric constant κ. No formation energy or thermal conductivity was compared.", "properties": {"density": {"bar": "met", "least_change_taken_as_resolved": "10%"}, "Young's modulus": {"bar": "missed, with an error in a change of 20%, against a bar of 13% and 44% for predicting no change", "least_change_taken_as_resolved": "22%"}, "refractive index": {"bar": "missed, with an error in a change of 11%, against a bar of 3.5% and 22% for predicting no change", "least_change_taken_as_resolved": "13%"}, "mean bond length": {"bar": "missed, with an error in a change of 2.7% among films, against a bar of 2% and 22% for predicting no change", "least_change_taken_as_resolved": "4%"}, "mean coordination number": {"bar": "missed, with an error in a change of 13% (15% among films), against a bar of 10% and 69% for predicting no change", "least_change_taken_as_resolved": "17%"}}, "failed": {"Tauc gap, between like materials": "an error in a change of 29%, against a bar of 9% and 24% for predicting no change"}}, "atoms_in_the_cell": {"Ge": 44, "Sb": 24, "Se": 18, "Te": 16}, "density_g_per_cm3": 5.277, "youngs_modulus_gpa": 27.615, "mean_coordination": 3.176, "mean_bond_length_angstrom": 2.622, "formation_energy_ev_per_atom": 0.041, "bulk_modulus_gpa": 23.094, "shear_modulus_gpa": 10.615, "failures": [], "structure_from_the_learned_potential": {"cubic_cell_side_angstrom": 14.427, "positions_angstrom": {"Ge": [[9.233, 4.243, 13.205], [2.962, 6.934, 1.064], [3.59, 2.89, 10.857], [4.074, 11.117, 5.63], [0.921, 10.748, 8.844], [12.548, 8.85, 8.151], [7.717, 9.245, 11.546], [1.579, 0.889, 8.505], [12.358, 10.673, 6.466], [6.902, 12.577, 2.42], [12.824, 14.016, 9.809], [9.355, 13.268, 7.849], [11.651, 6.737, 7.057], [1.858, 5.521, 13.776], [8.78, 11.698, 3.885], [3.837, 9.599, 12.882], [5.894, 6.033, 11.935], [12.95, 5.553, 11.907], [11.076, 7.692, 4.897], [3.245, 0.838, 12.147], [0.028, 11.931, 6.885], [10.035, 14.321, 3.314], [5.539, 2.789, 9.334], [1.162, 1.741, 13.245], [13.393, 8.18, 0.888], [5.431, 8.39, 11.429], [4.566, 2.975, 7.025], [10.466, 12.177, 5.844], [8.525, 8.108, 9.522], [0.065, 7.129, 13.182], [12.951, 2.478, 4.111], [7.402, 11.635, 10.971], [2.231, 13.848, 10.403], [1.89, 2.354, 4.548], [5.602, 9.09, 3.188], [3.393, 3.331, 1.731], [8.974, 0.732, 9.602], [0.081, 13.083, 11.345], [3.943, 4.651, 12.587], [11.055, 12.293, 9.584], [6.234, 5.143, 9.646], [4.342, 14.231, 14.168], [8.903, 8.394, 3.987], [14.402, 10.641, 11.128]], "Sb": [[11.781, 4.404, 14.062], [13.681, 5.036, 6.735], [11.407, 1.594, 13.303], [7.448, 6.003, 14.12], [11.857, 2.769, 6.512], [1.625, 8.592, 11.595], [5.267, 12.029, 12.707], [3.586, 6.058, 9.293], [7.258, 11.581, 8.27], [14.279, 13.928, 13.847], [9.786, 3.813, 4.762], [1.207, 8.617, 4.722], [14.17, 3.134, 11.453], [1.48, 3.442, 9.273], [12.786, 12.185, 1.536], [11.721, 1.988, 10.418], [10.508, 6.88, 10.896], [13.781, 0.077, 7.315], [13.988, 4.989, 3.831], [9.345, 8.058, 13.32], [7.207, 6.747, 7.691], [11.926, 9.869, 10.576], [6.28, 0.656, 4.788], [0.913, 3.51, 0.824]], "Se": [[5.984, 3.226, 5.138], [9.627, 5.393, 7.261], [7.066, 0.545, 2.284], [8.846, 1.92, 13.633], [9.573, 10.003, 2.339], [3.996, 8.632, 5.131], [4.813, 8.272, 0.307], [3.099, 1.007, 6.561], [0.177, 0.865, 3.633], [11.012, 2.226, 2.681], [3.544, 1.362, 3.009], [12.002, 13.519, 4.635], [12.744, 10.289, 14.165], [10.543, 13.181, 1.017], [9.31, 9.867, 8.155], [1.489, 11.307, 4.99], [6.493, 0.624, 9.722], [0.557, 8.469, 7.989]], "Te": [[11.307, 5.799, 3.134], [5.228, 3.16, 14.341], [1.446, 8.995, 1.824], [7.377, 6.511, 3.34], [9.489, 13.183, 11.563], [3.78, 5.541, 3.11], [2.172, 12.701, 0.364], [9.259, 4.364, 10.6], [12.77, 9.521, 4.12], [7.282, 11.366, 0.107], [3.368, 11.701, 9.408], [7.252, 9.993, 5.297], [3.381, 5.263, 6.626], [4.442, 11.864, 2.999], [4.886, 8.55, 8.82], [8.781, 1.037, 6.078]]}}, "structure_relaxed_by_dft": {"cubic_cell_side_angstrom": 14.446, "positions_angstrom": {"Ge": [[9.25, 4.31, 13.32], [3.033, 6.973, 1.094], [3.574, 2.884, 10.912], [3.872, 11.277, 5.836], [0.919, 10.811, 8.865], [12.566, 8.872, 8.207], [7.659, 9.166, 11.432], [1.531, 0.885, 8.517], [12.384, 10.759, 6.607], [6.842, 12.487, 2.382], [12.697, 14.069, 9.847], [9.372, 13.109, 7.925], [11.657, 6.772, 7.057], [1.919, 5.576, 13.827], [8.774, 11.761, 3.907], [3.803, 9.589, 12.792], [5.908, 6.01, 11.873], [13.067, 5.54, 11.757], [11.173, 7.738, 4.844], [3.191, 0.846, 12.201], [0.047, 11.99, 6.912], [10.061, 14.443, 3.268], [5.46, 2.804, 9.324], [1.17, 1.794, 13.31], [13.363, 8.18, 0.853], [5.37, 8.337, 11.354], [4.482, 2.99, 7.036], [10.428, 12.09, 5.859], [8.511, 8.016, 9.442], [0.085, 7.12, 13.187], [13.111, 2.506, 4.231], [7.336, 11.546, 10.889], [2.169, 13.884, 10.441], [1.974, 2.323, 4.625], [5.256, 9.186, 3.313], [3.493, 3.337, 1.795], [8.996, 0.631, 9.489], [14.425, 13.188, 11.353], [3.953, 4.669, 12.609], [10.968, 12.298, 9.686], [6.09, 5.162, 9.569], [4.389, 14.214, 14.106], [9.028, 8.353, 3.758], [14.361, 10.739, 11.126]], "Sb": [[11.865, 4.49, 14.005], [13.689, 5.019, 6.945], [11.453, 1.644, 13.377], [7.401, 6.129, 14.121], [11.913, 2.752, 6.609], [1.555, 8.654, 11.578], [5.237, 11.985, 12.607], [3.45, 6.104, 9.281], [7.296, 11.442, 8.181], [14.374, 13.965, 13.911], [9.898, 3.797, 4.773], [1.101, 8.619, 4.78], [14.127, 3.046, 11.467], [1.48, 3.428, 9.334], [12.811, 12.222, 1.512], [11.536, 2.044, 10.426], [10.517, 6.802, 10.797], [13.725, 0.07, 7.366], [14.295, 5.054, 4.121], [9.338, 8.068, 13.203], [7.143, 6.684, 7.616], [11.89, 9.904, 10.642], [6.403, 0.663, 4.851], [0.997, 3.561, 0.87]], "Se": [[5.976, 3.23, 5.211], [9.66, 5.385, 7.315], [7.054, 0.489, 2.315], [8.925, 1.994, 13.905], [9.701, 10.134, 2.307], [3.84, 8.79, 5.436], [4.772, 8.44, 0.295], [3.11, 0.939, 6.592], [0.256, 0.784, 3.835], [11.258, 2.266, 2.711], [3.657, 1.361, 3.076], [11.937, 13.52, 4.656], [12.827, 10.338, 14.146], [10.603, 13.247, 0.962], [9.317, 9.731, 8.006], [1.415, 11.409, 4.966], [6.522, 0.669, 9.551], [0.572, 8.48, 8.076]], "Te": [[11.69, 5.832, 3.163], [5.237, 3.067, 14.33], [1.388, 8.943, 1.858], [8.0, 6.232, 2.852], [9.275, 13.222, 11.588], [4.033, 5.597, 3.078], [2.236, 12.7, 0.388], [9.134, 4.348, 10.683], [12.802, 9.716, 4.188], [7.219, 11.274, 0.011], [3.357, 11.718, 9.506], [7.275, 9.779, 5.121], [3.269, 5.272, 6.584], [4.346, 11.836, 3.149], [4.905, 8.532, 8.742], [8.955, 1.204, 5.977]]}}, "run_times": ["melt and quench on a learned NEP in LAMMPS, and an anneal on PET-MAD-S 1.6, 6 runs (98 to 102 atoms): 871 to 1,323 s each on 4 vCPUs (AMD EPYC).", "r²SCAN+rVV10 relaxation in VASP, 6 runs (98 to 102 atoms): 600 to 1,154 s each on 16 vCPUs (AMD EPYC, Intel Xeon).", "r²SCAN response to a field in VASP, 2 runs (98 to 102 atoms): 3,717 to 5,495 s each on 16 vCPUs (AMD EPYC).", "r²SCAN+rVV10 force constants in VASP, 2 runs (98 to 102 atoms): 469 to 543 s each on 16 vCPUs (AMD EPYC, Intel Xeon).", "r²SCAN+rVV10 elastic constants in VASP, 6 runs (98 to 102 atoms): 734 to 1,063 s each on 16 vCPUs (AMD EPYC, Intel Xeon).", "HSE06 levels in VASP, 4 runs (98 to 102 atoms): 64 to 310 s each on 16 vCPUs (AMD EPYC, Intel Xeon).", "r²SCAN optical spectrum in VASP, 4 runs (98 to 102 atoms): 403 to 625 s each on 16 vCPUs (AMD EPYC, Intel Xeon).", "r²SCAN response to a field in VASP, with no result, 2 runs: 36 to 60 s each on 16 vCPUs (AMD EPYC, Intel Xeon)."]}